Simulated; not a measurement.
{"formula": "Cs2CrO4", "space_group": "Pnma", "property": "relaxed structure and ground state", "method": {"name": "optB86b-vdW", "program": "VASP 6.6.1", "in_general": "The crystal is relaxed with density functional theory in VASP, a plane-wave PAW code, using optB86b-vdW, a nonlocal van der Waals functional, with spin. DFT starts from a learned potential's guess (PET-MAD or PET-OMat) where that lies near the starting structure, and from the starting structure too where the guess goes far. A few collinear magnetic orders are tried wherever a moment survives, and the relaxation keeps the starting symmetry unless such an order lowers it. All this is at 0 K, for perfectly ordered crystals, without zero-point energy, spin–orbit coupling or a Hubbard U. VASP gives the energies, forces and stresses, and our own optimiser moves the atoms and the cell, with the stress corrected for the finite cutoff."}, "values": {"volume_Å3_per_atom": 20.87, "density_g_per_cm3": 4.34, "formation_energy_eV_per_atom": -2.216, "band_gap_eV": 3.11, "least_direct_gap_eV": 3.13, "magnetic_order": "none"}, "structure": {"cell": {"a": 8.404, "b": 6.253, "c": 11.122}, "sites": [["Cs", "4c", 0.0166, 0.25, 0.194], ["Cs", "4c", 0.3319, 0.25, 0.9095], ["Cr", "4c", 0.2637, 0.25, 0.58], ["O", "4c", 0.207, 0.25, 0.4372], ["O", "4c", 0.4599, 0.25, 0.5886], ["O", "8d", 0.1924, 0.0333, 0.6463]], "relaxed_in": "optB86b-vdW", "starting_structure": "a measured one from the Crystallography Open Database", "before_relaxation": {"space_group": "Pnma", "cell": {"a": 8.363, "b": 6.226, "c": 11.135}, "sites": [["Cs", "4c", 0.019, 0.25, 0.2], ["Cs", "4c", 0.322, 0.25, 0.917], ["Cr", "4c", 0.242, 0.25, 0.583], ["O", "4c", 0.178, 0.25, 0.447], ["O", "4c", 0.433, 0.25, 0.583], ["O", "8d", 0.178, 0.039, 0.65]]}}, "measured": ["Measured at an unlisted temperature: a = 8.363 Å, b = 6.226 Å and c = 11.135 Å (Miller, Zeitschrift für Kristallographie, 1938; COD 1010443). Cells that old were often given in kX units, and so may be 0.2% too short. The relaxed volume is 0.8% larger. In the measured cell, the relaxed fractional coordinates put every atom within 0.27 Å of its measured place. One Cr atom's 4 nearest O in the measured crystal lie at a mean of 1.60 Å, and in the relaxed one the same atoms lie at a mean of 1.65 Å. Either the calculation or the measurement may be at fault, since published coordinates are often much less sure than the cell."], "notes_on_the_results": {"notes": ["Relaxed Cs₂CrO₄: space group Pnma, 28 atoms in the primitive cell, 20.87 Å³ per atom, 4.34 g/cm³", "Neighbours: Cs1 has 9 O at 2.98 to 3.34 Å. Cs2 has 11 O at 3.13 to 3.73 Å and 4 Cr (1 at 3.63, 1 at 3.71 and 2 at 3.74 Å) [2 more O at 4.44 Å]. Cr has 4 O (3 at 1.65 and 1 at 1.66 Å) [CrO₄ tetrahedron]. O1 has 1 Cr at 1.66 Å and 5 Cs (4 at 2.98 to 3.16 and 1 at 3.58 Å). O2 has 1 Cr at 1.65 Å and 5 Cs at 3.13 to 3.73 Å. O3 has 1 Cr at 1.65 Å and 5 Cs at 3.06 to 3.43 Å.", "DFT ends in this structure both from the starting structure and from a learned potential's guess.", "Formation energy: −2.216 eV per atom, from bcc Cs (space group Im-3m), antiferromagnetic bcc Cr (space group Im-3m) and O₂ molecules.", "Magnetism: no moments survive from a start with parallel spins.", "Band gap (optB86b-vdW): 3.11 eV, indirect, from a point near k = (0, 0.3, 0) to Γ. The least direct gap is 3.13 eV, at Γ. Here k is in the reciprocal axes of the conventional cell."]}, "run_times": {"this_calculation": ["The learned potential PET-OMat, first guess at the structure, which DFT may not use (28 atoms): 9 s on 4 vCPUs (AMD EPYC).", "VASP, optB86b-vdW single point, 3 runs (28 atoms): from 2.6 min (36 k-points) to 6.8 min (12 k-points, spin-polarised, light settings) on 32 vCPUs (AMD EPYC), summing to 12 min.", "The learned potential PET-OMat, finite-difference Hessian to precondition DFT's relaxation, 2 runs (28 atoms): 11 to 12 s each on 4 vCPUs (AMD EPYC).", "VASP, optB86b-vdW relaxation, 2 runs (28 atoms): 4.9 min (12 k-points, 4 steps) and 7.5 min (8 k-points, 6 steps) on 32 vCPUs (AMD EPYC).", "VASP, optB86b-vdW single point with band energies (28 atoms, 16 k-points, bands at 84 k-points): 16 min on 32 vCPUs (AMD EPYC).", "Together these used 21 vCPU-hours."]}}